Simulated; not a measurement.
{"formula": "SrRu2O6", "space_group": "P-31m", "property": "surface energy and band edges", "of": {"face": "(1 0 -1 0)", "termination": "2 O, with Ru at 0.21 Å beneath it as cut"}, "method": {"name": "r²SCAN on a slab", "program": "dft", "known_error": "Magnets with a gap are untested, and on ten faces of other crystals ionisation energies were on average 0.8 eV too low in r²SCAN and 0.4 eV off in HSE06, and up to 1.7 and 1.1 too low."}, "notes": ["The slab was started in the crystal's magnetic order, and no other was tried at the face.", "The band edges are the crystal's own, and leave out the face's states in the gap.", "The moments are sizes, for each element's outermost atoms, however deep those lie. Each is within a sphere whose radius is about 0.4 of its atom's shortest bond, so a change in that bond at the face changes the value by that alone.", "The cut breaks 14.6 Ru–O (1.94 Å) bonds per nm², for the two new faces together.", "The slab's atoms weren't shaken in DFT, so any distortion that orders the orbitals at the face may have been missed. In our tests with a U on six faces whose ions have a choice of orbitals, shaking lowered two surface energies, by 12 and 23%.", "The slab is bare and stoichiometric. A learned potential (PET-OMat) chose its cut and starting positions, from which r²SCAN relaxed it, with its middle held. A reconstruction may have been missed.", "The remaining notes are on the crystal's structure and ground state.", "r²SCAN can choose the wrong magnetic order, or give one to a crystal that really has none."], "caution": "Some of these results are doubtful; see the notes after them.", "values": {"surface_energy_J_per_m2": 1.19, "ionisation_energy_eV": 6.77, "electron_affinity_eV": 5.7, "gap_at_face_eV": 0.39, "filled_surface_states_above_valence_top_eV": 0.68, "tensile_surface_stress_averaged_over_directions_N_per_m": -0.2, "outer_atoms_move_out_from_slab_middle_A": {"O": {"least": 0.09, "greatest": 0.89}}, "moment_within_spheres_of_topmost_atoms_μB": {"Ru": 0.19}, "their_moment_within_spheres_in_the_crystal_μB": {"Ru": 1.41}}, "structure": {"cell": {"a": 5.216, "c": 5.254}, "sites": [["Sr", "1a", 0, 0, 0], ["Ru", "2d", "1/3", "2/3", 0.5], ["O", "6k", 0.379, 0, 0.2998]], "relaxed_in": "r²SCAN", "starting_structure": "a calculated one from the Materials Project", "slab": {"atoms": 90, "thickness_A": 22.6, "surface_cell": {"a": 5.22, "b": 10.51, "gamma": 90.0}}}, "ground_state": {"method": "r²SCAN", "program": "dft", "energy_above_hull_meV_per_atom": 0, "magnetic_order": "antiferromagnetic"}, "notes_on_the_results": {"notes": ["Relaxing moves O atoms by up to 1.4 Å, so the values are of a face that has rearranged, and may no longer end as it was cut.", "A calculation of the band edges in HSE06 failed.", "The remaining notes are on the crystal's structure and ground state.", "Without a U, the gap in r²SCAN of a compound with moments on an open d shell can be several times too narrow.", "The ground state leaves out spin–orbit coupling, which is strong on Ru, and can change or remove the moments, and with them the order and any gap."]}, "run_times": {"this_property": ["The learned potential PET-OMat, first guess at the structure, which DFT may not use (18 atoms): 7 s on 4 vCPUs (AMD EPYC).", "The learned potential PET-OMat, screening and relaxations of candidate slabs, 4 runs: from 54 s (at most 96 atoms, 1 face) to 6.8 min (at most 200 atoms, 5 faces) on 16 vCPUs, summing to 15 min.", "r²SCAN relaxation in a fixed cell, 6 runs (spin-polarised, cell with vacuum): from 4.0 min (36 atoms, 8 k-points, 7 steps) to 36 min (90 atoms, 15 k-points, 5 steps) on 16 vCPUs (AMD EPYC), summing to 98 min.", "r²SCAN single point, 13 runs (spin-polarised): from 13 s (18 atoms, 144 k-points) to 18 min (108 atoms, 18 k-points, cell with vacuum) on 16 vCPUs, summing to 59 min.", "r²SCAN single point with band energies, 3 runs (bands at 22 k-points, spin-polarised, cell with vacuum): from 8.7 min (72 atoms, 24 k-points) to 33 min (90 atoms, 18 k-points) on 16 vCPUs (AMD EPYC), summing to 71 min.", "r²SCAN single point with band energies (18 atoms, 32 k-points, bands at 1 k-point, spin-polarised): 10 s on 4 vCPUs (AMD EPYC).", "HSE06 single point with band energies (18 atoms, 32 k-points, bands at 1 k-point, spin-polarised): 1.7 min on 16 vCPUs (AMD EPYC).", "HSE06 single point (72 atoms, 8 k-points, spin-polarised, cell with vacuum): 2.0 h on 32 vCPUs (AMD EPYC).", "HSE06 single point (36 atoms, 8 k-points, spin-polarised, cell with vacuum): 28 min on 16 vCPUs (AMD EPYC).", "HSE06 single point, unfinished (54 atoms, 8 k-points, spin-polarised, cell with vacuum): 10 h on 16 vCPUs (AMD EPYC).", "Together these used 296 vCPU-hours.", "These runs were for 3 cuts of its faces together."]}}